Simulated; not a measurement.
{"series": "Splitting the dimer of MBr, in the gas", "what_changes": "the central atom, M", "about": "These values are gathered from the members' own records, and the series may have further members that aren't given here. A pair of members is compared in the methods that have both. The methods disagree on it if two put it in opposite orders, each by more than any stated margin, and it's otherwise too close to tell if one is within that margin. Signs are counted likewise. A percentage is null where the mean size is within the margin. Agreement between methods doesn't show that they're right.", "quantities": [{"quantity": "the reaction's enthalpy at 298 K, in kJ/mol", "methods_and_checks": ["Single points, in Gaussian bases, on PBE0-D3(BJ) structures, with shared vibrational and spin–orbit terms. CCSD(T) is in a triple-zeta basis, with MP2's correction to quadruple zeta. A member may never have been made. The check that follows covers only the members that are marked as within it. On 20 measured enthalpies of splitting dimers (halides of Li, Na, K, Al, Ga, In, Sn and Fe, and Al2Me6), ωB97M-V is off by a mean of 5 kJ/mol (3.1%), and passes the marks that were set beforehand."], "members": [{"member": "LiBr", "note": "It's within the check. The dimer is bridged by 2 Br.", "ωB97M-V": 198.0, "PBE0-D3(BJ)": 203.5, "r²SCAN-D4": 197.3, "ωB97M(2)": 199.0, "CCSD(T)": 201.6}, {"member": "CuBr", "note": "The dimer is bridged by 2 Br.", "ωB97M-V": 214.4, "PBE0-D3(BJ)": 217.2, "r²SCAN-D4": 235.1, "ωB97M(2)": 234.2, "CCSD(T)": 233.8}, {"member": "AgBr", "note": "The dimer is bridged by 2 Br.", "ωB97M-V": 184.2, "PBE0-D3(BJ)": 180.4, "r²SCAN-D4": 190.2, "ωB97M(2)": 191.8, "CCSD(T)": 185.7}, {"member": "GaBr", "note": "It's within the check. The dimer is bridged by 2 Br.", "ωB97M-V": 60.1, "PBE0-D3(BJ)": 67.6, "r²SCAN-D4": 64.3, "ωB97M(2)": 58.6, "CCSD(T)": 59.5}, {"member": "InBr", "note": "It's within the check. The dimer is bridged by 2 Br.", "ωB97M-V": 83.1, "PBE0-D3(BJ)": 86.2, "r²SCAN-D4": 86.7, "ωB97M(2)": 83.4, "CCSD(T)": 84.5}], "agreement": {"margin": 4.0, "all methods": {"on_each_member's_sign": {"agree": 5, "disagree": 0}, "on_each_pair's_order": {"agree": 10, "disagree": 0}}, "PBE0-D3(BJ) against ωB97M-V": {"on_each_member's_sign": {"agree": 5, "disagree": 0}, "on_each_pair's_order": {"agree": 10, "disagree": 0}, "mean_difference": 3.02, "mean_absolute_difference_as_percent_of_the_mean_size": 3.1, "mean_absolute_difference_in_changes_between_members_as_percent_of_their_mean_size": 6.0}, "r²SCAN-D4 against ωB97M-V": {"on_each_member's_sign": {"agree": 5, "disagree": 0}, "on_each_pair's_order": {"agree": 10, "disagree": 0}, "mean_difference": 6.76, "mean_absolute_difference_as_percent_of_the_mean_size": 4.8, "mean_absolute_difference_in_changes_between_members_as_percent_of_their_mean_size": 10.7}, "ωB97M(2) against ωB97M-V": {"on_each_member's_sign": {"agree": 5, "disagree": 0}, "on_each_pair's_order": {"agree": 10, "disagree": 0}, "mean_difference": 5.44, "mean_absolute_difference_as_percent_of_the_mean_size": 4.1, "mean_absolute_difference_in_changes_between_members_as_percent_of_their_mean_size": 11.8}, "CCSD(T) against ωB97M-V": {"on_each_member's_sign": {"agree": 5, "disagree": 0}, "on_each_pair's_order": {"agree": 10, "disagree": 0}, "mean_difference": 5.06, "mean_absolute_difference_as_percent_of_the_mean_size": 3.6, "mean_absolute_difference_in_changes_between_members_as_percent_of_their_mean_size": 10.0}}}]}